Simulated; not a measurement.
{"series": "Scattering at Co(0001), under a thin layer or a sheet", "what_changes": "the layer", "about": "These values are gathered from the members' own records, and the series may have further members that aren't given here. A pair of members is compared in the methods that have both. The methods disagree on it if two put it in opposite orders, each by more than any stated margin, and it's otherwise too close to tell if one is within that margin. Signs are counted likewise. A percentage is null where the mean size is within the margin. Agreement between methods doesn't show that they're right.", "quantities": [{"quantity": "drift_lost", "methods_and_checks": ["Plane-wave PAW DFT in the DFT code gave the probabilities with which the face reflects each Bloch state at the Fermi level of a half-infinite crystal into each other one. Boltzmann's equation then gave what that costs a current along the face, with the crystal's own band velocities and one mean free path for all states. Nothing is fitted. Structures were relaxed in r²SCAN (with rVV10 under a sheet), in cells about 1 nm wide, but for steps and ordered layers. A learned potential first relaxed any defects and roughness, and annealed or melted any cover that was laid at random, which may have ordered. All methods share those structures. Faces and their endings were chosen by their geometry, and not by their energies. drift_lost is 0 for a face that keeps every electron's velocity along it, and 1 for a diffuse one, and it passes 1 where electrons are turned back. One minus it is the specularity that gives a thick film the same resistivity under Fuchs' boundary condition on this crystal's own Fermi surface. That isn't the one that the free-electron formula would fit, nor the share that keeps its wavevector. The added resistivity times the thickness is for one such face on a film that is much thicker than the mean free path, and doesn't depend on that path. Both are means over the current's directions in the face, unless one is named. A point defect's cross-section is the rise in drift_lost over the flat bare face's, times the area for each defect. The atoms are frozen. Left out are roughness on scales beyond the cell, any conduction by surface states or by a covering layer itself, collisions while an electron lingers at the face, and a thin film's own quantised bands. This method missed its lab check. The main method differed from 14 measured rises in resistivity of thin single-crystal films, of 6 elemental metals, by a factor of 1.8 on average (all too low), with a guessed roughness or cover and the other face diffuse. In the one magnet it was over fourfold too low. It differed from 12 measured effects of covering or roughening a face by a factor of 2.0 on average, and on differences between one metal's covers did hardly better than predicting none. Nearly all of those measurements are from one laboratory. No compound has a firm check. Earlier calculations of scattering at faces missed too. For adsorbates in eight small cells, a cutoff of 570 eV, a thicker slab and a denser self-consistent mesh each moved drift_lost by at most 1.5%, four times the summed k-points by at most 3% (but one bare face's by 7%), and a deeper and finer relaxation by at most 6%. Cells 1.5 times as wide moved it by at most 3% for four rough faces and by +13% for an oxidised one, and raised four lone adsorbates' cross-sections by 0 to 23%. A smearing of 0.2 eV can itself change a face's reflections. Quantum wave packets, in tight-binding models fitted to DFT, were run on wide unrelaxed films 4 to 10 nm thick, with a lifetime of 15 fs. Their rise over the bulk's resistivity was the following multiple of this model's for the same finite film: 1.07 to 1.4 for rough Cu(111) and Cu(100), 1.4 to 1.6 for rough Rh(111), 1.6 to 2.4 for rough Mo(100), 0.8 to 0.9 for flat Cu(111), 1.2 to 1.3 for flat Rh(111), and 1.6 to 1.9 for flat Mo(100). On flat Cu(100) they gave a rise of 2 to 4%, where this model gives under 0.5%."], "members": [{"member": "flat and bare"}, {"member": "a sheet of graphene"}, {"member": "a sheet of hexagonal BN"}, {"member": "a thin quenched layer of Ru"}, {"member": "a thin quenched layer of Si3N4"}, {"member": "a thin quenched layer of SiC"}, {"member": "a thin quenched layer of SiO2"}, {"member": "a thin quenched layer of SiO2 with about 4 more O atoms on each nm²"}, {"member": "a thin quenched layer of SiOCH"}, {"member": "a thin quenched layer of Ta"}, {"member": "a thin quenched layer of TaN"}, {"member": "a thin quenched layer of TiN"}]}]}